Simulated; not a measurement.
{"formula": "Sc2(TeO3)3", "space_group": "P6_3/m", "property": "orbital make-up of the electronic states", "method": {"name": "r²SCAN, with Löwdin's projections of the states", "program": "our DFT code", "known_error": "In our tests on 61 crystals, our DFT code and VASP agreed within 0.05 eV on a centre and 1 point on a share nine times in ten, but another choice of orbitals often changes a share by 10 to 60% of itself, and typically moves a centre by 0.1 eV, or by 0.3 for an early metal's d and 0.7 for a metal's p."}, "notes": ["Our DFT code projects the states on free atoms' orbitals, made orthogonal by Löwdin's method, and our own script averages over energy, so counts and shares are approximate.", "A shell's centre is the mean energy of the middle 80% of its filled states, over all its element's atoms, and its marks are the means around their 10% and 90% points. Its count includes its share of the bonds, so a formally empty shell has one too.", "What a shell has below the lowest energy that is counted, as in the 2s bands of N, O and F, is left out, so its count can be short.", "Energies are from the valence-band top, and states are counted down to −12 eV, or −17 for Te 5s. A shell may have gaps between its marks, so its centre is a mean and needn't be a level. Weight in a distant band can pull a mark far out, and the centre too.", "The shares of the highest filled and the lowest empty state are means over any states that are degenerate with them. Those within 0.3 eV can differ, since a flatter band nearby can outweigh that state.", "The rest of the states lies in shells that aren't named, such as most elements' outer s, or in no orbital, as between the atoms. Most metals' empty p shells aren't projected on, so their neighbours' counts and shares take in part of that weight.", "The d shell of Sc is wide enough to take in part of the neighbours' states, so its weight in the filled states can be too high.", "These states are calculated without spin–orbit coupling, which would split Te 5p.", "The remaining notes are on the crystal's structure and ground state.", "The gap in r²SCAN is typically 20 to 30% too narrow, by our tests."], "caution": "The crystal's structure or ground state is in some doubt; see the notes after the results.", "values": {"filled_shells": {"Sc 3d": {"electrons_per_atom": 1.2, "centre_eV": -2.49, "lower_mark_eV": -5.2, "upper_mark_eV": -0.7}, "Te 5s": {"electrons_per_atom": 1.3, "centre_eV": -7.5, "lower_mark_eV": -9.0, "upper_mark_eV": -0.6}, "Te 5p": {"electrons_per_atom": 1.9, "centre_eV": -3.58, "lower_mark_eV": -4.7, "upper_mark_eV": -0.8}, "O 2p": {"electrons_per_atom": 5.0, "centre_eV": -1.9, "lower_mark_eV": -4.8, "upper_mark_eV": -0.4}}, "shares_within_0.3_eV_of_the_valence_band_top_percent": {"O 2p": 79, "Te 5s": 8, "Te 5p": 8, "Sc 3d": 2, "the rest": 3}, "shares_within_0.3_eV_of_the_conduction_band_bottom_percent": {"Te 5p": 50, "O 2p": 15, "Sc 3d": 11, "the rest": 23}, "shares_of_the_highest_filled_state_percent": {"O 2p": 77, "Te 5s": 9, "Te 5p": 8, "Sc 3d": 2, "the rest": 3}, "shares_of_the_lowest_empty_state_percent": {"Te 5p": 50, "O 2p": 15, "Sc 3d": 13, "the rest": 22}}, "structure": {"cell": {"a": 8.428, "c": 7.689}, "sites": [["Sc", "4f", "1/3", "2/3", 0.0476], ["Te", "6h", 0.2913, 0.0242, 0.25], ["O", "6h", 0.1278, 0.5225, 0.25], ["O", "12i", 0.1791, 0.76, 0.5671]], "relaxed_in": "r²SCAN", "starting_structure": "a guess, made by putting other elements into another crystal's structure, and relaxing or resizing it with learned potentials"}, "ground_state": {"method": "r²SCAN", "program": "our DFT code", "energy_above_hull_meV_per_atom": 14, "magnetic_order": "none"}, "notes_on_the_results": {"notes": ["The remaining notes are on the crystal's structure and ground state.", "The crystal lies 14 meV per atom above another structure of this formula, one built by analogy with a form of In₂Te₃O₉, in space group Pnma.", "Another structure of this formula, a measured one (COD 4338818) in space group P2_1/c, lies 7 meV per atom below the crystal."]}, "run_times": {"this_property": ["Our DFT code, r²SCAN single point with density of states (28 atoms, 4×4×4 k-mesh, 8×8×8 k-mesh for the density of states): 53 s on 16 vCPUs (Intel Xeon)."]}}